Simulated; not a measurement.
{"formula": "Ta4MoFe", "space_group": "P4/mmm", "property": "relaxed structure and formation energy", "method": {"name": "r²SCAN", "program": "dft", "known_error": "On magnetic metals in our tests, it missed measured formation enthalpies by 0.08 eV per atom and volumes by 2% on average. Its competing phases and elements may have used one too. Put on one zero, their energies agreed within 0.13 meV per atom in nine of ten, but about one magnetic run in fifty ended in another state."}, "notes": ["A learned potential took the relaxation's first steps, and DFT finished it. No distortion of lower symmetry was looked for, except any that an order of spins or orbitals brings, so the crystal may be unstable against one.", "The values with spin–orbit coupling rest on a further run, with no atom moved and the spins started along c. All the others leave it out.", "The hull is built from a list of measured and predicted phases of these elements, in the same method. Most of those were relaxed by a learned potential and then loosely by DFT, which in a few left the potential's cell as it was.", "In our tests the cohesive energies of 22 transition metals missed by 0.4 eV per atom on average, and a compound carries its elements' errors in proportion.", "The states at the Fermi level are averaged over about 0.1 eV.", "A label such as Ta1 counts that element's sites, in the structure's order.", "The formation energy is relative to bcc Ta, bcc Mo and ferromagnetic bcc Fe.", "Our list of phases has no other structure of this formula, so none was compared.", "r²SCAN puts the magnetic metals Cr, Fe and Co too low in energy beside many of their compounds, so one that has been made can seem unstable, most of all where that element is among its competing phases. In our tests, the formation energies of CoSb, Co₂P, Zr₂Co, HfCo₂, FeGe, FeSi and Cr₃Si lay about 0.1 to 0.2 eV per atom above measured ones, but those of Pt's alloys with Cr or Fe (CrPt₃, FePt, FePt₃ and Fe₃Pt) lay about as far below.", "r²SCAN can give a metal moments that are too large, or that the real one lacks, and can choose the wrong order."], "values": {"formation_energy_eV_per_atom": -0.098, "energy_above_hull_meV_per_atom": 17, "cohesive_energy_eV_per_atom": 7.12, "band_gap_eV": 0.0, "states_at_fermi_level_per_eV_per_atom": 0.57, "unenhanced_sommerfeld_coefficient_mJ_per_K2_per_mol_of_atoms": 1.34, "density_g_per_cm3": 14.8, "volume_Å3_per_atom": 16.37, "magnetic_order": "antiferromagnetic", "kind_of_order_is_decided_in_this_method": true, "net_moment_μB_per_formula_unit": 0.0, "formation_energy_with_spin_orbit_eV_per_atom": -0.108, "band_gap_with_spin_orbit_eV": 0.0, "states_at_fermi_level_with_spin_orbit_per_eV_per_atom": 0.58, "dimensions_of_bonding": 3, "is_polar": false, "nearest_neighbours_Å": {"Ta–Fe": 2.7, "Ta–Mo": 2.75}, "neighbours": {"Ta1": "4 Fe at 2.70 Å, 9 Ta (4 at 2.87, 1 at 2.98 and 4 at 3.18 Å) and 1 Mo at 3.38 Å", "Ta2": "4 Mo at 2.75 Å, 9 Ta (4 at 2.87, 4 at 3.18 and 1 at 3.19 Å) and 1 Fe at 3.27 Å", "Mo": "10 Ta (8 at 2.75 and 2 at 3.38 Å) and 4 Mo at 3.18 Å", "Fe": "10 Ta (8 at 2.70 and 2 at 3.27 Å) and 4 Fe at 3.18 Å"}, "lowest_mixture_of_other_formulas": [{"formula": "Ta5Mo2", "space_group": "C2/m", "share_of_atoms": 0.583, "formation_energy_eV_per_atom": -0.141, "structure_is_from": "Alexandria"}, {"formula": "Ta7Fe6", "space_group": "R-3m", "share_of_atoms": 0.361, "formation_energy_eV_per_atom": -0.089, "structure_is_from": "the Materials Project"}, {"formula": "Ta", "space_group": "P-42_1m", "share_of_atoms": 0.056, "formation_energy_eV_per_atom": -0.01, "lies_below_the_elements_reference": true, "structure_is_from": "the Materials Project"}], "energy_above_that_mixture_meV_per_atom": 17}, "structure": {"cell": {"a": 3.176, "c": 9.739}, "sites": [["Ta", "2g", 0, 0, 0.347], ["Ta", "2h", 0.5, 0.5, 0.1638], ["Mo", "1a", 0, 0, 0], ["Fe", "1d", 0.5, 0.5, 0.5]], "relaxed_in": "r²SCAN", "before_relaxation": {"source": "a calculated one from the Alexandria database", "space_group": "P4/mmm", "cell": {"a": 3.188, "c": 9.769}, "sites": [["Ta", "2g", 0, 0, 0.3471], ["Ta", "2h", 0.5, 0.5, 0.1642], ["Mo", "1a", 0, 0, 0], ["Fe", "1d", 0.5, 0.5, 0.5]]}}, "notes_on_the_results": {"notes": ["The relaxed crystal is itself among the listed phases, one from Alexandria."]}, "run_times": {"relaxation_and_ground_state": ["The learned potential PET-OMat, first guess at the structure, which DFT may not use (6 atoms): 10 s on 4 vCPUs (Intel Xeon).", "r²SCAN single point, 14 runs: from 10 s (6 atoms, 432 k-points, light settings) to 26 s (12 atoms, 242 k-points, spin-polarised, light settings) on 4 vCPUs (AMD EPYC), summing to 4.3 min.", "r²SCAN single point, 7 runs (spin-polarised): from 11 s (12 atoms, 216 k-points, light settings) to 39 s (24 atoms, 108 k-points, light settings) on 16 vCPUs (AMD EPYC), summing to 2.5 min.", "r²SCAN relaxation (6 atoms, 392 k-points, spin-polarised, 5 steps): 13 s on 16 vCPUs (AMD EPYC).", "r²SCAN single point, 2 runs (6 atoms, spin-polarised, light settings): 29 s (400 k-points) and 35 s (392 k-points) on 4 vCPUs (AMD EPYC).", "r²SCAN single point with band energies (12 atoms, 484 k-points, bands at 126 k-points, spin-polarised): 30 s on 16 vCPUs (AMD EPYC).", "r²SCAN single point with density of states (12 atoms, 98 k-points, 784-point k-mesh for the density of states, spin-polarised): 16 s on 16 vCPUs (AMD EPYC).", "r²SCAN+SOC single point with density of states (12 atoms, 98 k-points, 784-point k-mesh for the density of states): 3.3 min on 16 vCPUs (AMD EPYC).", "Together these used 2.2 vCPU-hours."]}}